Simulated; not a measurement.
{"formula": "LiGeNbO5", "space_group": "Pnma", "property": "band gap", "method": {"name": "HSE06, without phonons or spin–orbit coupling, but for the values that name the coupling", "program": "dft"}, "notes": ["HSE06's band edges were sought on its k-mesh, at points where the ground state's bands lie at or near their edges, and where its own levels pointed to a narrower gap. So a place that symmetry doesn't fix is usually taken from those bands, and is only rough.", "Coordinates of k are in the reciprocal axes of the conventional cell."], "structure": {"cell": {"a": 7.77, "b": 6.713, "c": 7.519}, "sites": [["Li", "4a", 0, 0, 0], ["Ge", "4c", 0.1304, 0.25, 0.3671], ["Nb", "4c", 0.3381, 0.25, 0.7729], ["O", "4c", 0.1148, 0.25, 0.8369], ["O", "4c", 0.3152, 0.25, 0.4997], ["O", "4c", 0.444, 0.25, 0.0008], ["O", "8d", 0.1245, 0.0399, 0.232]], "relaxed_in": "r²SCAN", "starting_structure": "a measured one from the Crystallography Open Database"}, "values": {"band_gap_eV": 5.26, "gap_type": "indirect", "valence_top_at": "zone-boundary point k = (0, 0, 0.5)", "conduction_bottom_at": "zone-boundary point k = (0, 0.5, 0.5)", "least_direct_gap_eV": 5.43, "least_direct_gap_at": "near k = (0, 0.42, 0.42)", "band_gap_with_spin_orbit_eV": 5.25}, "ground_state": {"method": "r²SCAN", "program": "dft", "energy_above_hull_meV_per_atom": 5, "band_gap_eV": 4.12, "magnetic_order": "none"}, "notes_on_the_results": {"notes": ["The gap with spin–orbit coupling is HSE06's, less the 0.01 eV that the coupling takes from the gap in r²SCAN on this structure."], "on_the_method": {"known_error": "In our tests on 35 oxides of early transition metals to which it gave over 4 eV, HSE06's gap was always wider than the measured one, mostly an edge of absorption, by 1.0 eV on average."}}, "run_times": {"this_property": ["HSE06 single point with band energies (32 atoms, 3×3×3 k-mesh, bands at 8 k-points): 1.7 min on 16 vCPUs (AMD EPYC).", "r²SCAN+SOC single point with band energies (32 atoms, 36 k-points, with a search for the band edges over many further k-points): 26 s on 16 vCPUs (AMD EPYC).", "Together these used 34 vCPU-minutes.", "Of these, the runs added for a study of the band edges with spin–orbit coupling (methods run: r²SCAN+SOC) used 6.9 vCPU-minutes.", "A calculation may also rest on runs that weren't added for it."]}}